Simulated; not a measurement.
{"formula": "Sc5Ir4Ga", "space_group": "P4/mmm", "property": "orbital make-up of the electronic states", "method": {"name": "r²SCAN, with Löwdin's projections of the states", "program": "our DFT code", "known_error": "In our tests on 61 crystals, our DFT code and VASP agreed within 0.05 eV on a centre and 1 point on a share nine times in ten, but another choice of orbitals often changes a share by 10 to 60% of itself, and typically moves a centre by 0.1 eV, or by 0.3 for an early metal's d and 0.7 for a metal's p."}, "notes": ["Our DFT code projects the states on free atoms' orbitals, made orthogonal by Löwdin's method, and our own script averages over energy, so counts and shares are approximate.", "A shell's centre is the mean energy of the middle 80% of its filled states, over all its element's atoms, and its marks are the means around their 10% and 90% points. Its count includes its share of the bonds, so a formally empty shell has one too.", "Energies are from the Fermi level, and states are counted down to −12 eV, or −17 for Sc 3d, Ga 4s and Ga 4p. A shell may have gaps between its marks, so its centre is a mean and needn't be a level. Weight in a distant band can pull a mark far out, and the centre too.", "Densities of states are of both spins, and are converged to about 5%, except beside narrow peaks and in dips. Those at the Fermi level are averaged over about 0.1 eV, so beside a steep edge they take in its tail.", "The rest of the states lies in shells that aren't named, such as most elements' outer s, or in no orbital, as between the atoms. Most metals' empty p shells aren't projected on, so their neighbours' counts and shares take in part of that weight.", "The d shell of Sc is wide enough to take in part of the neighbours' states, so its weight in the filled states and at the Fermi level can be too high.", "These states are calculated without spin–orbit coupling, which would split Ir 5d."], "structure": {"cell": {"a": 3.221, "c": 16.361}, "sites": [["Sc", "1a", 0, 0, 0], ["Sc", "2g", 0, 0, 0.1966], ["Sc", "2g", 0, 0, 0.3927], ["Ir", "2h", 0.5, 0.5, 0.0986], ["Ir", "2h", 0.5, 0.5, 0.2972], ["Ga", "1d", 0.5, 0.5, 0.5]], "relaxed_in": "r²SCAN", "starting_structure": "a calculated one from the Alexandria database"}, "values": {"filled_shells": {"Sc 3d": {"electrons_per_atom": 1.9, "centre_eV": -2.99, "lower_mark_eV": -5.1, "upper_mark_eV": -0.9}, "Ir 5d": {"electrons_per_atom": 8.1, "centre_eV": -3.25, "lower_mark_eV": -4.6, "upper_mark_eV": -1.9}, "Ga 4s": {"electrons_per_atom": 1.2, "centre_eV": -6.86, "lower_mark_eV": -8.8, "upper_mark_eV": -3.4}, "Ga 4p": {"electrons_per_atom": 2.5, "centre_eV": -2.81, "lower_mark_eV": -6.3, "upper_mark_eV": -0.9}}, "states_at_the_fermi_level_per_eV_per_atom": 0.31, "mean_states_per_eV_per_atom_in_ranges_from_the_fermi_level": {"−1.5 to 0 eV": 0.33, "−0.3 to 0 eV": 0.2, "0 to 0.3 eV": 0.42, "0 to 1.5 eV": 0.77}, "shares_at_the_fermi_level_percent": {"Ir 5d": 48, "Sc 3d": 31, "Ga 4p": 7, "Ga 4s": 2, "the rest": 12}, "states_at_the_fermi_level_per_eV_per_atom_of_its_element": {"Sc 3d": 0.19, "Ir 5d": 0.37, "Ga 4s": 0.057, "Ga 4p": 0.22}}, "ground_state": {"method": "r²SCAN", "program": "our DFT code", "energy_above_hull_meV_per_atom": 3, "magnetic_order": "none"}, "notes_on_the_results": {"notes": ["Within 1.5 eV of the Fermi level the density of states, per eV and atom and averaged over about 0.1 eV, is highest (1.31) at the upper end of that range. Within 1.5 eV of the Fermi level it is lowest (0.18) at −0.30 eV."]}, "run_times": {"this_property": ["Our DFT code, r²SCAN single point with density of states (10 atoms, 363 k-points, 1,600-point k-mesh for the density of states): 16 s on 16 vCPUs (AMD EPYC)."]}}